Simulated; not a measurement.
{"material": "perovskite SrTiO₃ with 1 Y for Ti and 1 Ta for Ti in 8 formula units, in the lowest arrangement found, stress-free", "wanted": "its permittivity, soft modes and gap, as a capacitor's dielectric", "series": ["perovskite SrTiO₃ with 1 M for Ti and 1 Ta for Ti in 8 formula units, in the lowest arrangement found, stress-free: M changes", "perovskite SrTiO₃ with 1 Y for Ti and 1 M for Ti in 8 formula units, in the lowest arrangement found, stress-free: M changes", "perovskite SrTiO₃ with 1 Y for Ti in 8 formula units, made neutral, in the lowest arrangement found, stress-free: what makes it neutral changes", "perovskite SrTiO₃ with n times 1 Y for Ti and 1 Ta for Ti, in the lowest arrangement found, stress-free: the share changes", "perovskite ATiO₃ with 1 Y for Ti and 1 Ta for Ti in 8 formula units, in the lowest arrangement found, stress-free: A changes", "perovskite SrMO₃ with 1 Y for M and 1 Ta for M in 8 formula units, in the lowest arrangement found, stress-free: M changes"], "method": "Plane-wave PAW DFT in VASP 6.6.1 (a patched build, r10), at 0 K and without spin, in a neutral periodic cell, Sr₈Ti₆YTaO₂₄. It has a cutoff of 600 eV, mostly the GW potentials, a correction for Pulay stress, and 8 k-points, moved a quarter of a step off Γ. The learned potential PET-MAD relaxed all 3 distinct arrangements of the added and missing atoms. It then searched for distortions from 40 shaken starts, and PBEsol relaxed its lowest 3 minima and went on from the lowest. As the cell repeats, its added Ta and Y atoms form endless rows of sites under 4 Å apart. Each functional relaxed the atoms and the lattice itself, and went on downhill wherever a vibration at Γ was unstable, alone or with a strain, whose stiffness was taken from the learned potential. So only distortions with this cell's period were tried. Force constants are by central differences: along all 117 directions in PBEsol, and along the soft and polar ones (22 in r²SCAN+rVV10 and 19 in the LDA) in the others, with PBEsol's between the rest. Optical permittivities and Born charges are by perturbation theory, which VASP doesn't have for meta-GGAs. So each permittivity that is labelled r²SCAN+rVV10 has that functional's structure and forces, but PBEsol's optical part and Born charges on that structure. For fields of 1 MV/cm, the atoms are relaxed at fixed strain under the field's forces on their zero-field Born charges, with the symmetry that the field leaves. Gaps are on a finer mesh through Γ. A hybrid's is for the r²SCAN+rVV10 structure, as PBEsol's gap there plus the hybrid's change from it on a coarse mesh. The dielectric-dependent hybrid is PBE0 with its share of exact exchange set to 1 over PBEsol's mean optical permittivity there.", "definitions": "Permittivities are relative and at fixed strain, for one domain with classical ions at 0 K, and have no part from moving walls, hopping defects or carriers. a, b and c are the conventional axes of the ideal perovskite structure, as this cell deforms them. Where it shears them, values along a, b and c are along the three perpendicular directions that lie nearest to them. A mean is a third of the trace. A numerical range is for every force constant being 0.1 eV/Å² stiffer or softer, and a permittivity is given as over a value where a direction that carries a dipole is too flat to resolve. The permittivity between two fields is the change in electric displacement over the change in field, each applied to the relaxed cell. An axis's soft mode is the lowest transverse vibration that gives at least a tenth of the ions' permittivity along it, or else the one that gives most. Where several give about a tenth, a slight change in the forces can change which that is. A negative frequency is an imaginary one. A polar distortion is one that allows a polarisation which the ions on their ideal sites wouldn't, and may be only a dopant's off-centring. Shifts are from the nearest ideal sites, less the anions' mean shift. Their polarisation has no part from the electrons, and includes that of the atoms that move around a dopant or vacancy, which isn't ferroelectricity. Space groups hold within 0.012 Å, and coordinations are Hoppe's effective ones. A cell's framework is the bonds of the cations on Ti's sites, up to 1.3 times each one's mean length. The cell counts as its phase while it keeps most of the ideal framework's bonds, gains few others, and keeps roughly its shape, so it may be tilted, distorted, or rebuilt around a dopant.", "known_errors": ["Against measurements, where the first method is judged by marks that were set beforehand. In these checks alone, a cell with any polar distortion counts as having a 1/ε of 0, since none of the measured crystals is ferroelectric.", "1/ε of titanates and KTaO₃ at room temperature, in r²SCAN+rVV10, PBEsol and the LDA: 5 values are off by a mean 46%, 61% and 32%, or with signs −43%, −61% and −12% (mark 20%). That misses. Scored again afterwards, with each polar cell's own permittivity: 5 values are off by a mean 36%, 42% and 32%, or with signs −33%, −41% and −12%.", "1/ε of rutile, titanates and BaZrO₃ under 50 K, in r²SCAN+rVV10, PBEsol and the LDA: 6 values are off by a mean 32%, 49% and 31%, or with signs −27%, −49% and −2.7% (mark 20%). That misses.", "1/ε between undoped oxides or their axes, in r²SCAN+rVV10, PBEsol and the LDA: 20 changes are off by 23%, 24% and 26% of their mean size (mark 50%); the sign is right in 20, 20 and 20 of 20 (mark 80%). That passes. Scored again afterwards, with each polar cell's own permittivity: 20 changes are off by 24%, 26% and 26% of their mean size; the sign is right in 20, 19 and 20 of 20.", "1/ε with doping or alloying, in rutile, perovskites and MgO, where Al in rutile has only a sign, in r²SCAN+rVV10, PBEsol and the LDA: 7 changes are off by 132%, 122% and 136% of their mean size (mark 50%); the sign is right in 8, 5 and 7 of 10 (mark 80%). That misses. Scored again afterwards, with each polar cell's own permittivity: 7 changes are off by 62%, 72% and 63% of their mean size; the sign is right in 8, 6 and 7 of 10.", "Whether a crystal, alloy or strained film is ferroelectric when cold, in r²SCAN+rVV10, PBEsol and the LDA: it's right in 17, 15 and 17 of 19 (mark 80%). That passes.", "SrTiO₃'s permittivity between ±1 MV/cm at room temperature, from a fit that is probably extrapolated, and which of two directions in rutile a field lowers more, in r²SCAN+rVV10, PBEsol and the LDA: 1 value is off by 39%, 54% and 17%, or with signs 39%, 54% and 17% (mark 30%); the sign is right in 1, 1 and 1 of 1 (mark 100%). That misses.", "Undoped oxides' soft modes at room temperature, in r²SCAN+rVV10, PBEsol and the LDA: 11 values are off by a mean 17%, 27% and 15%, or with signs −14%, −27% and −9% (mark 15%). That misses.", "Undoped oxides' lattice constants at room temperature, in r²SCAN+rVV10, PBEsol and the LDA: 12 values are off by a mean 0.2%, 0.3% and 1.2%, or with signs −0.2%, −0.3% and −1.2% (mark 0.5%). That passes.", "Undoped oxides' optical permittivity, which for the first method is PBEsol's on its structure, in r²SCAN+rVV10, PBEsol and the LDA: 7 values are off by a mean 15%, 16% and 15%, or with signs 15%, 16% and 15% (mark 10%). That misses.", "Undoped oxides' gaps, mostly optical ones, in HSE06, the dielectric-dependent hybrid, r²SCAN+rVV10, PBEsol and the LDA: 18 values are off by a mean 8%, 6%, 29%, 42% and 40%, or with signs −2.6%, 3.0%, −29%, −42% and −40% (mark 10%); 11 changes are off by 38%, 20%, 38%, 48% and 43% of their mean size (mark 50%); the sign is right in 10, 11, 10, 9 and 10 of 11 (mark 80%). That passes.", "Undoped SrTiO₃ is slightly ferroelectric here in r²SCAN+rVV10 and PBEsol, but not in the LDA, so a change that undoes this can raise its permittivity. The real crystal isn't polar even when cold, because of its ions' quantum motion, which is left out here.", "A ferroelectric cell's permittivity is that of one frozen domain. So a dopant or strain that makes it more polar can lower it here, and yet raise it at room temperature, by bringing the Curie point nearer. No such permittivity has a check against measurements.", "A finer k-mesh moved a soft mode's force constant by up to 0.1 eV/Å² in rutile, anatase and SrTiO₃, which is about 3% of a permittivity of 100, and 30% of one of 1,000. Equivalent axes can differ by as much. Four cases were repeated whole on finer meshes, which moved their gaps by under 1%.", "In the first 63 repeats in Quantum ESPRESSO, with other potentials, PBEsol's 1/ε differed by a median 3%. Soft crystals differed more: KTaO₃'s permittivity was about 330 here and 2,500 there, and BaO's 109 and 75.", "A doped cell is one arrangement, and not an average over them. So the arrangement, and the cell's shape, can decide the sign of a change, and of a trend with the share.", "The learned potential slightly favours polar forms. Of the first 135 cells that were searched again from another seed, two ended lower, by 1 and 4 meV per formula unit. "], "doubts": ["Some of these results are doubtful; see the notes after them."], "static_permittivity_along_a_b_c": {"r²SCAN+rVV10": [80.5, 41.1, 81.8], "PBEsol": [67.6, 40.0, 68.4], "LDA": [80.7, 46.6, 77.5]}, "mean_static_permittivity": {"r²SCAN+rVV10": 67.8, "PBEsol": 58.7, "LDA": 68.3}, "principal_static_permittivities": {"r²SCAN+rVV10": [39.3, 79.6, 84.6], "PBEsol": [38.2, 68.4, 69.4], "LDA": [46.2, 75.5, 83.2]}, "optical_permittivity_along_a_b_c": {"PBEsol on the r²SCAN+rVV10 structure": [5.47, 5.24, 5.46], "PBEsol": [5.43, 5.22, 5.43], "LDA": [5.56, 5.37, 5.55]}, "along c (the most polarisable axis in PBEsol)": {"static_permittivity's_numerical_range": {"r²SCAN+rVV10": [76.6, 89.6], "PBEsol": [64.9, 73.1], "LDA": [72.8, 84.5]}, "permittivity_between_fields_of_±1_MV_per_cm": {"r²SCAN+rVV10": 218, "PBEsol": 235, "LDA": 222}, "polarisation_gained_in_each_field_uC_per_cm2": {"r²SCAN+rVV10": [33.0, 5.42], "PBEsol": [36.66, 4.81], "LDA": [33.94, 5.28]}, "energy_stored_in_each_field_J_per_cm3": {"r²SCAN+rVV10": [2.73, 2.48], "PBEsol": [2.26, 2.24], "LDA": [3.7, 2.46]}}, "soft_mode_along_a_b_c_per_cm": {"r²SCAN+rVV10": [61, 160, 93], "PBEsol": [192, 146, 206], "LDA": [60, 153, 198]}, "its_share_of_the_ions'_permittivity": {"r²SCAN+rVV10": [0.1, 0.1, 0.13], "PBEsol": [0.15, 0.12, 0.11], "LDA": [0.14, 0.19, 0.23]}, "the_cell's_lowest_and_highest_optical_vibration_per_cm": {"PBEsol": [67, 841]}, "gap_eV": {"r²SCAN+rVV10": 2.51, "PBEsol": 2.19, "LDA": 2.1, "HSE06": 3.64, "dielectric-dependent hybrid": 3.8}, "dielectric-dependent_hybrid's_share_of_exact_exchange": 0.186, "space_group": {"r²SCAN+rVV10": "P1, with a polar distortion", "PBEsol": "P1, with a polar distortion", "LDA": "P1, with a polar distortion"}, "a_b_c_A": {"r²SCAN+rVV10": [3.955, 3.983, 3.957], "PBEsol": [3.948, 3.979, 3.95], "LDA": [3.913, 3.925, 3.916]}, "angles_deg": {"r²SCAN+rVV10": [90.1, 90.1, 89.9], "PBEsol": [90.1, 90.1, 89.9], "LDA": [90.0, 90.2, 89.8]}, "volume_per_formula_unit_A3": {"r²SCAN+rVV10": 62.34, "PBEsol": 62.06, "LDA": 60.14}, "mean_polar_shift_of_Ti_along_a_b_c_A": {"r²SCAN+rVV10": [-0.069, 0.138, -0.073], "PBEsol": [-0.079, 0.144, -0.083], "LDA": [-0.065, 0.119, -0.072]}, "polarisation_of_the_ions'_shifts_by_formal_charges_uC_per_cm2": {"r²SCAN+rVV10": 21.3, "PBEsol": 23.9, "LDA": 20.7}, "mean_angle_at_the_anions_that_join_octahedra_deg": {"r²SCAN+rVV10": 163.8, "PBEsol": 162.8, "LDA": 162.9}, "what_explains_them_in_r²SCAN+rVV10": {"by_element": {"Sr": {"mean_bond_A": 2.703, "shortest_bond_A": 2.473, "coordination": 9.8, "largest_shift_A": 0.23, "mean_PBEsol_born_charge_along_a_b_c_e": [2.55, 2.54, 2.55]}, "Ti": {"mean_bond_A": 1.941, "shortest_bond_A": 1.815, "coordination": 5.4, "largest_shift_A": 0.2, "mean_PBEsol_born_charge_along_a_b_c_e": [6.28, 5.88, 6.27]}, "Ta": {"mean_bond_A": 1.974, "shortest_bond_A": 1.915, "coordination": 5.8, "largest_shift_A": 0.08, "mean_PBEsol_born_charge_along_a_b_c_e": [7.61, 6.39, 7.63]}, "Y": {"mean_bond_A": 2.176, "shortest_bond_A": 2.161, "coordination": 6.0, "largest_shift_A": 0.05, "mean_PBEsol_born_charge_along_a_b_c_e": [4.82, 4.57, 4.83]}, "O": {"largest_shift_A": 0.51, "mean_PBEsol_born_charge_along_a_b_c_e": [-2.94, -2.78, -2.94]}}, "framework's_bonds": {"ideal": 48, "lost": 0, "new": 0}, "valence_edge": {"over_the_mean_potential_at_the_oxygen_cores_eV": 122.14, "elements'_shares": {"O": 0.96}}, "conduction_edge": {"over_the_mean_potential_at_the_oxygen_cores_eV": 124.65, "elements'_shares": {"Ti": 0.8, "Ta": 0.12, "O": 0.06}}}, "changes": {"from": "perovskite SrTiO₃, stress-free", "1000 over the mean static permittivity": {"r²SCAN+rVV10": 13.2, "PBEsol": 13.9, "LDA": 13.1, "methods_agree_on_the_sign": "yes"}, "the permittivity between fields of ±1 MV/cm along the most polarisable axis": {"r²SCAN+rVV10": -21.0, "PBEsol": -32.0, "LDA": 27.0, "methods_agree_on_the_sign": "no"}, "the gap, in eV": {"r²SCAN+rVV10": 0.13, "PBEsol": 0.07, "LDA": 0.12, "HSE06": 0.15, "dielectric-dependent hybrid": 0.38, "methods_agree_on_the_sign": "yes"}}, "r²SCAN+rVV10_structure": {"cell_A": [[7.91, 0.007, -0.008], [0.007, 7.967, -0.005], [-0.008, -0.005, 7.914]], "fractional_positions": {"Sr": "0.9851 0.0097 0.0115; 0.9909 0.0040 0.4864; 0.9849 0.5043 0.0035; 0.9844 0.5028 0.4895; 0.5029 0.0069 0.0046; 0.5070 0.0021 0.4858; 0.5019 0.5118 0.9997; 0.5074 0.5139 0.4826", "Ti": "0.2436 0.2633 0.2467; 0.2410 0.7654 0.2473; 0.7420 0.2578 0.2438; 0.7410 0.2596 0.7423; 0.7448 0.7592 0.2413; 0.7538 0.7672 0.7418", "Ta": "0.2469 0.2485 0.7459", "Y": "0.2485 0.7485 0.7520", "O": "0.2587 0.2861 0.0046; 0.0012 0.2427 0.2474; 0.2534 0.9975 0.2139; 0.2442 0.2055 0.5022; 0.0019 0.2852 0.7534; 0.2169 0.0134 0.8024; 0.2371 0.6946 0.0227; 0.0002 0.7559 0.2705; 0.2443 0.4868 0.2925; 0.2776 0.7805 0.4825; 0.9811 0.6946 0.7378; 0.3038 0.4803 0.7173; 0.7466 0.2419 0.0029; 0.5022 0.2520 0.2579; 0.7464 0.9995 0.2553; 0.7556 0.2513 0.5009; 0.5040 0.2023 0.7471; 0.7928 0.9976 0.7438; 0.7737 0.7547 0.0067; 0.5076 0.7443 0.2322; 0.7554 0.4961 0.2466; 0.7351 0.7471 0.5001; 0.5219 0.7798 0.7806; 0.7124 0.4854 0.7541"}}, "notes_on_the_results": {"doubts": ["In r²SCAN+rVV10, PBEsol and the LDA a field of 1 MV/cm seems to switch the cell to another polarisation or form, which may even lie slightly lower, so the permittivity between the fields includes that jump, and may not be reversible.", "In r²SCAN+rVV10, PBEsol and the LDA the cell is polar, so its permittivity may be a frozen ferroelectric's, and far from that at room temperature."]}, "run_times": ["a search with the learned potential PET-MAD (40 atoms): 246 s on 16 vCPUs (AMD EPYC).", "PBEsol relaxation in VASP, 4 runs (40 atoms): 424 to 753 s each on 32 vCPUs (AMD EPYC).", "PBEsol forces on displaced atoms in VASP, 13 runs (40 atoms): 1,041 to 2,308 s each on 32 vCPUs (AMD EPYC, Intel Xeon).", "r²SCAN+rVV10 relaxation in VASP (40 atoms): 1,206 s on 32 vCPUs (Intel Xeon).", "PBEsol permittivity and Born charges by perturbation theory in VASP, 2 runs (40 atoms): 1,401 to 1,525 s each on 32 vCPUs (AMD EPYC).", "r²SCAN+rVV10 forces on displaced atoms in VASP, 9 runs (40 atoms): 746 to 1,576 s each on 32 vCPUs (AMD EPYC, Intel Xeon).", "r²SCAN+rVV10 relaxation under constant forces in VASP, 10 runs (40 atoms): 664 to 1,930 s each on 32 vCPUs (AMD EPYC, Intel Xeon).", "r²SCAN+rVV10 levels on a fine mesh in VASP (40 atoms): 1,089 s on 32 vCPUs (AMD EPYC).", "PBEsol relaxation under constant forces in VASP, 4 runs (40 atoms): 647 to 1,285 s each on 32 vCPUs (AMD EPYC).", "PBEsol levels on a fine mesh in VASP, 2 runs (40 atoms): 602 to 820 s each on 32 vCPUs (AMD EPYC).", "LDA relaxation in VASP (40 atoms): 344 s on 32 vCPUs (Intel Xeon).", "LDA forces on displaced atoms in VASP, 3 runs (40 atoms): 565 to 1,843 s each on 32 vCPUs (AMD EPYC).", "LDA permittivity and Born charges by perturbation theory in VASP (40 atoms): 1,365 s on 32 vCPUs (AMD EPYC).", "LDA relaxation under constant forces in VASP, 4 runs (40 atoms): 277 to 1,316 s each on 32 vCPUs (AMD EPYC, Intel Xeon).", "LDA levels on a fine mesh in VASP (40 atoms): 722 s on 32 vCPUs (AMD EPYC).", "HSE06 single point in VASP (40 atoms): 2,556 s on 32 vCPUs (AMD EPYC).", "dielectric-dependent hybrid single point in VASP (40 atoms): 1,553 s on 32 vCPUs (AMD EPYC)."]}